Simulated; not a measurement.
{"formula": "Ni2ZrSn", "space_group": "Fm-3m", "property": "sound speeds, the Debye temperature, and rough estimates of the thermal conductivity", "method": {"name": "Christoffel's equation for sound, starting from the crystal as relaxed in r²SCAN+rVV10", "program": "dft", "run_in": "r²SCAN+rVV10", "by_quantity": ["Debye temperature, longitudinal speed of sound, transverse speed of sound: r²SCAN+rVV10, from the elastic constants"], "in_general": "The elastic constants, from strained cells in the ground state's own method, give the speeds and the Debye temperature. Cahill's model gives the conductivity of a glass, and Slack's formula a rough one for the crystal, with no scattering calculated and the anharmonicity guessed from Poisson's ratio. In our test on 51 measured crystals, with r²SCAN's elastic constants, Slack's was typically off by a factor of 2.6, either way. The ground state's own program gives the stresses. Our own scripts fit the elastic constants to them, and apply the published formulas."}, "structure": {"cell": {"a": 6.243}, "sites": [["Ni", "8c", 0.25, 0.25, 0.25], ["Zr", "4a", 0, 0, 0], ["Sn", "4b", 0.5, 0.5, 0.5]], "relaxed_in": "r²SCAN+rVV10", "starting_structure": "a measured one from the Crystallography Open Database"}, "values": {"longitudinal_sound_speed_of_a_polycrystal_in_km/s": 5.21, "shear_sound_speed_of_a_polycrystal_in_km/s": 2.51, "Debye_mean_of_the_sound_speeds_in_km/s": 2.79, "highest_sound_speed_in_any_direction_in_km/s": 5.53, "lowest_sound_speed_in_any_direction_in_km/s": 1.94, "acoustic_impedance_of_a_polycrystal_in_MRayl": 46.5, "Debye_temperature_from_the_elastic_constants_in_K": 336, "least_lattice_thermal_conductivity_at_300_K_by_Cahill's_model_in_W/(m_K)": 0.83, "lattice_thermal_conductivity_at_300_K_by_Slack's_formula_in_W/(m_K)": null}, "notes_on_the_results": {"notes": ["Sound, from the elastic constants by the DFT code's r²SCAN+rVV10: in a polycrystal 5.21 km/s lengthwise and 2.51 in shear, from a bulk modulus of 167 GPa, a shear modulus of 56.4 GPa and a density of 8.94 g/cm³. Its acoustic impedance is 46.5 MRayl.", "The three waves' speeds in km/s are 4.87, 2.99 and 2.99 along a. Over all directions they range from 1.94 to 5.53.", "Debye temperature: 336 K, from a mean speed of 2.79 km/s, which is over the single crystal's directions and weights the slowest waves most.", "Cahill's model gives 0.83 W/(m K) at 300 K for the conductivity that its lattice would have as a glass, which is roughly the least that it could have.", "In r²SCAN+rVV10 it is a metal, whose electrons carry and scatter heat, so Slack's estimate is left out."]}, "run_times": {"this_calculation": ["r²SCAN+rVV10 relaxation in a fixed cell for the elastic constants, 2 runs (4 atoms, 17×17×17 k-mesh, 3 steps): 41 to 60 s each on 16 vCPUs."]}}